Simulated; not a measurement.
{"formula": "NiRh2Zn", "space_group": "Cm", "property": "band gap", "method": {"name": "HSE06, without phonons or spin–orbit coupling", "program": "dft", "known_error": "In our tests HSE06 closed several narrow gaps, of up to 0.3 eV, and an optical one of 0.75 eV. A zero can also be false where the real crystal has a lower symmetry."}, "caution": "The crystal's structure or ground state is in some doubt; see the notes after the results.", "values": {"band_gap_eV": 0.0}, "structure": {"cell": {"a": 8.733, "b": 2.703, "c": 4.434, "beta": 101.53}, "sites": [["Ni", "2a", 0, 0, 0], ["Rh", "2a", 0.2526, 0, 0.7456], ["Rh", "2a", 0.5022, 0, 0.5057], ["Zn", "2a", 0.7476, 0, 0.2362]], "relaxed_in": "r²SCAN", "starting_structure": "a calculated one from the Alexandria database"}, "ground_state": {"method": "r²SCAN", "program": "dft", "energy_above_hull_meV_per_atom": 86, "band_gap_eV": 0.0, "magnetic_order": "antiferromagnetic", "kind_of_order_is_decided_in_this_method": false}, "notes_on_the_results": {"notes": ["The remaining notes are on the crystal's structure and ground state.", "Another structure of this formula, one built by analogy with a form of FeRh₂Zn, in space group Fm-3m, lies 56 meV per atom below the crystal.", "The magnetic order is undecided, since the lowest states are too close to rank with confidence. DFT often gives a metal weak moments that the real one lacks, so this one's may not be real."]}, "run_times": {"this_property": ["HSE06 single point with band energies (8 atoms, 144 k-points, bands at 9 k-points, spin-polarised): 67 s on 16 vCPUs (Intel Xeon).", "HSE06 single point (8 atoms, 144 k-points, spin-polarised): 44 s on 16 vCPUs (Intel Xeon).", "Together these used 30 vCPU-minutes."]}}